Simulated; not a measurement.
{"formula": "Tl2AsF5", "space_group": "Cmcm", "property": "spin–orbit splittings at the band edges", "method": {"name": "r²SCAN with spin–orbit coupling", "program": "dft", "known_error": "In our tests on 11 semiconductors with no atom heavier than tellurium, r²SCAN's split-off energies were typically 5% under the measured ones (in Carrier and Wei, arXiv:cond-mat/0403409), while its gaps are usually too narrow, and its spin splittings have had only one test against measurement (Sakano et al., arXiv:1205.3005)."}, "notes": ["The bands, and so the gap, were made self-consistent with spin–orbit coupling, with no atom moved.", "The crystal has an inversion, which with time reversal keeps every level twofold, so no band's spins are split.", "The remaining notes are on the crystal's structure and ground state.", "Without spin–orbit coupling, the gap in r²SCAN+rVV10 of a halide of Tl or Pb is typically about 10% too narrow.", "With spin–orbit coupling a gap in r²SCAN+rVV10 is usually too narrow, so it needn't be nearer the real one than the gap without."], "caution": "The crystal's structure or ground state is in some doubt; see the notes after the results.", "structure": {"cell": {"a": 6.169, "b": 13.288, "c": 6.637}, "sites": [["Tl", "4c", 0, 0.0522, 0.25], ["Tl", "4c", 0, 0.741, 0.25], ["As", "4c", 0, 0.4043, 0.25], ["F", "4c", 0, 0.2696, 0.25], ["F", "16h", 0.2264, 0.3839, 0.0449]], "relaxed_in": "r²SCAN+rVV10", "starting_structure": "a guess, made by putting other elements into another crystal's structure, and relaxing or resizing it with learned potentials"}, "values": {"r²SCAN_gap_without_the_coupling_eV": 4.0, "r²SCAN_gap_with_the_coupling_eV": 3.77, "valence_top_at": "Γ", "conduction_bottom_at": "Γ", "valence_spin_splitting_meV": 0, "valence_spin_splitting_coefficient_α_eV_Å": 0, "conduction_spin_splitting_meV": 0, "conduction_spin_splitting_coefficient_α_eV_Å": 0}, "ground_state": {"method": "r²SCAN+rVV10", "program": "dft", "energy_above_hull_meV_per_atom": 0, "magnetic_order": "none"}, "notes_on_the_results": {"notes": ["Without the coupling, neither edge is a threefold level that lies clear of the other bands, so no split-off energy is given.", "The remaining notes are on the crystal's structure and ground state.", "Learned potentials relaxed some other structures of this formula and put them higher, and DFT didn't calculate them, so one may still be lower."]}, "run_times": {"this_property": ["r²SCAN single point, 2 runs (16 atoms): 6 s (36 k-points) and 13 s (144 k-points) on 4 vCPUs.", "r²SCAN single point with band energies (16 atoms, 36 k-points, bands at 63 k-points): 7 s on 16 vCPUs (Intel Xeon).", "r²SCAN single point with band energies (16 atoms, 36 k-points, bands at 4 k-points): 7 s on 4 vCPUs (AMD EPYC).", "r²SCAN+SOC single point with band energies (16 atoms, 36 k-points, with a search for the band edges over many further k-points): 12 s on 16 vCPUs (Intel Xeon).", "Together these used 6.8 vCPU-minutes."]}}